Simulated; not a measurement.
{"molecule": "Sc(SiH3)3", "what": "How tris(silyl)scandium ionises, takes up an electron and breaks into ions, in the gas", "formula": "H9ScSi3", "ligands": {"SiH3": "silyl"}, "about": "Each species is calculated as one molecule in vacuum, in its lowest form found. Molecules are chosen to fill series, and some have never been made.", "series": ["The ions of M(SiH3)3, in the gas", "The ions of ScX3, in the gas", "The ions of ScCp₃₋ₙ(SiH3)ₙ, in the gas", "The ions of Sc(SiH3)₃₋ₙClₙ, in the gas", "Ions by the loss of SiH3 from M(SiH3)3, in the gas", "Ions by the loss of X from ScX3, in the gas"], "method": {"program": "PySCF 2.15.1, with density fitting. Our own code converges most of its orbitals, by direct minimisation, moves the atoms, and does some of its sums in a faster order.", "structures": "Relaxed in ωB97X-D3(BJ) and def2-TZVP (def2-SVP on C and H past 12 atoms), with core potentials beyond Kr, and with diffuse s and p functions for an anion. Differences of its forces gave the harmonic vibrations. Hirshfeld's charges and spins rest on spherical, spin-restricted Hartree–Fock atoms in their ground configurations, with fractional fillings.", "search": "A neutral's shapes, conformers and spins were searched with the learned potential OrbMol-v2, and then with DFT. Each ion was relaxed in its likely spins, first in def2-SVP, from the neutral's structure, from forms that the potential proposed and, with up to 8 atoms, from stretched and bent ones. It's the lowest form that any start reached, even if its bonds changed. Other isomers weren't searched for, and may lie lower.", "energies": "Differences of single points on those structures, with all electrons and scalar relativity (X2C), in x2c-TZVPPall with diffuse s, p and d functions (on H, x2c-TZVPall with a diffuse s). Each electronic state is the lowest found in ωB97X-D3(BJ), and the other methods start from it. Open shells are unrestricted, and so is a singlet where that was found to lower it. The main method is ωB97M-V, whose VV10 term is added after convergence, and B2GP-PLYP is a double hybrid. Each species has the spin that is lowest in ωB97M-V, unless all three other functionals put another lower. PBE0, and r²SCAN more so, tend to spread a hole or an extra electron too widely, which makes such ions too stable. An anion counts only if it holds its electron, in ωB97M-V and at its own structure, since the energy of one that doesn't depends on the basis.", "CCSD(T)": "On BHandHLYP's determinant of the same state, in x2c-QZVPPall with diffuse s to f functions (on H, x2c-TZVPPall with diffuse s and p). The empty orbitals are cut to the natural ones with fillings over about 10⁻⁴, and MP2 adds the rest. The valence is correlated, with the outer core of groups 1 to 12 and the filled d shell of groups 13 and 14. It isn't extrapolated to a complete basis.", "shared_terms": "Every method's value includes the same spin–orbit shift, from two-component X2C with Boettger's screening, in a split-valence basis, with 30% exact and 70% non-collinear Slater exchange, whose spin part is scaled where a transition metal's spin would otherwise change. In tests that scaling itself lowered a state by up to 0.14 eV (2% of an ionisation energy), and which states had it isn't recorded. The shift can also miss much of a degenerate level's lowering, which matters most in small radicals of heavy metals. Adiabatic values and thresholds are for 0 K, with the same unscaled zero-point energies. Vertical ones have none. An affinity is positive where the anion lies below the neutral.", "neutrals_whose_search_was_refined_in_PBE0-D3(BJ)_in_dft": ["Sc(SiH3)3", "Sc(SiH3)2", "SiH3"]}, "checks_against_measurements": ["On 24 measured vertical ionisation energies of transition metals' compounds (d⁰ and d¹⁰ halides and oxides, metallocenes and two carbonyls), ωB97M-V is off by a mean of 0.22 eV (2.3%), which passes the limit of 5% that was set beforehand, as do its trends. It had no case like this one, so this counts as unchecked.", "On 23 measured adiabatic ionisation energies of transition metals' compounds (small oxides, carbonyls, Cp compounds and three monofluorides), ωB97M-V is off by a mean of 0.22 eV (2.9%), which passes the limit of 5% that was set beforehand, as do its trends. It had no case like this one, so this counts as unchecked.", "On 36 measured adiabatic electron affinities of transition metals' compounds (mostly oxides and carbonyls, with only two halides), ωB97M-V is off by a mean of 0.20 eV (9.8%), which passes the limit of 12% that was set beforehand, as do its trends. It had no case like this one, so this counts as unchecked.", "On 14 measured vertical detachment energies (two thirds of them of metal halides' closed-shell anions), ωB97M-V is off by a mean of 0.13 eV (2.7%), but that is too few to judge. It gave no value for 1 more. Its mean signed error is -2.0%, and its largest is 0.22 eV. Its differences between related molecules are 17% off, and 5 of the 5 that are clearly not zero have the right sign. The other methods' mean errors are PBE0-D3(BJ) 11.1% on 14, r²SCAN-D4 15.0% on 14, B2GP-PLYP-D3(BJ) 5.4% on 14, CCSD(T) 1.2% on 14.", "On 16 measured thresholds of dissociative ionisation (of halomethanes, three hydrides and three carbonyls), ωB97M-V is off by a mean of 0.25 eV (2.1%), which passes the limit of 3% that was set beforehand, as do its trends. It had no case like this one, so this counts as unchecked.", "Vertical affinities and the other thresholds have no check of their own."], "check_of_the_search": "120 of these molecules, of up to 25 atoms, were drawn at random and calculated again from other starts, with twice the search. Of 63 main-group ones, 59 kept their ionisation energies and adiabatic affinity within 0.05 eV (about 0.5% of an ionisation energy), and in 1 a value changed by over 0.2 eV or only one search found the ion. Of 57 with a transition metal, 54 kept their ionisation energies and adiabatic affinity within 0.05 eV (about 0.5% of an ionisation energy), and in none a value changed by over 0.2 eV or only one search found the ion.", "check_in_a_second_code": "Psi4 1.11 repeated ωB97M-V's single points for 56 small molecules drawn at random, from its own first guess and with no search for the electronic state. Of 99 adiabatic ionisation energies and affinities, 88 agree within 0.02 eV (about 0.2% of an ionisation energy, or 1% of an affinity), and 9 differ by over 0.1 eV. In 8 of those Psi4's total energies are the higher, as they would be if it stopped in a higher state. The median difference is 0.3 meV. ", "doubts": ["Some of these results are doubtful; see the notes after them."], "ionisation": {"vertical_ionisation_energy": {"eV": {"ωB97M-V": 8.66, "PBE0-D3(BJ)": 8.36, "r²SCAN-D4": 8.2, "B2GP-PLYP-D3(BJ)": 8.56, "CCSD(T)": 8.76}, "agreement": "They agree on its sign, and span 0.56 eV (6% of ωB97M-V's).", "of_which_eV": {"spin–orbit": 0.0}}, "adiabatic_ionisation_energy": {"the_ion_is": "rearranged", "eV": {"ωB97M-V": 6.14, "PBE0-D3(BJ)": 6.13, "r²SCAN-D4": 6.16, "B2GP-PLYP-D3(BJ)": 6.27, "CCSD(T)": 6.48}, "agreement": "They agree on its sign, and span 0.35 eV (6% of ωB97M-V's).", "of_which_eV": {"zero-point": 0.15, "spin–orbit": 0.0}}, "the_ion's_relaxation_from_the_neutral's_structure_in_ωB97M-V_eV": -2.67, "the_orbital_that_is_emptied_in_ωB97M-V": {"percent_on": {"Si 3p": 63, "Sc 3d": 16, "H 1s": 8, "Si 3s": 6, "beyond the free atoms' filled and partly filled shells": 5}, "rms_radius_Å": 2.3, "without_that_electron_it_is_a": "doublet"}, "notes": ["Sc(SiH3)3⁺ has 2 new Sc–H contacts at a bonding distance (2.05, 2.06 Å) and 1 new Si–Si contact at a bonding distance (2.33 Å).", "A spectrum is unlikely to show the adiabatic value, since that form is so unlike the neutral, and a barrier may lie between them."]}, "attachment": {"vertical_electron_affinity": {"eV": {"ωB97M-V": 1.9, "PBE0-D3(BJ)": 1.81, "r²SCAN-D4": 1.8, "B2GP-PLYP-D3(BJ)": 1.73, "CCSD(T)": 1.78}, "agreement": "They agree on its sign, and span 0.17 eV (9% of ωB97M-V's).", "of_which_eV": {"spin–orbit": 0.0}}, "adiabatic_electron_affinity": {"eV": {"ωB97M-V": 2.26, "PBE0-D3(BJ)": 2.16, "r²SCAN-D4": 2.15, "B2GP-PLYP-D3(BJ)": 2.08, "CCSD(T)": 2.12}, "agreement": "They agree on its sign, and span 0.18 eV (8% of ωB97M-V's).", "of_which_eV": {"zero-point": 0.05, "spin–orbit": 0.0}}, "anion's_vertical_detachment_energy": {"eV": {"ωB97M-V": 2.49, "PBE0-D3(BJ)": 2.34, "r²SCAN-D4": 2.29, "B2GP-PLYP-D3(BJ)": 2.28, "CCSD(T)": 2.31}, "agreement": "They agree on its sign, and span 0.21 eV (8% of ωB97M-V's).", "of_which_eV": {"spin–orbit": 0.0}}, "the_ion's_relaxation_from_the_neutral's_structure_in_ωB97M-V_eV": -0.31, "the_extra_electron's_orbital_in_the_relaxed_anion_in_ωB97M-V": {"percent_on": {"Sc 3d": 68, "Sc 4s": 12, "beyond the free atoms' filled and partly filled shells": 20}, "rms_radius_Å": 1.4, "without_that_electron_it_is_a": "singlet"}}, "breaking": {"a_threshold_is": "The least energy that an electron has to bring, for two parts at rest in their lowest forms. An ion can appear later than that, since no barrier or rate of breaking is calculated, and attachment happens only at the molecule's resonances, which aren't calculated either. A negative threshold means that the step gives out energy. To break a bond into neutrals or an ion pair, an electron usually has to excite the molecule first, which can take several eV more than the energy given. Only the breaks that are listed were calculated, and another, such as one within a ligand or the loss of H2 or HX, may need less.", "breaks": [{"parts": [{"species": "Sc(SiH3)2", "name": "bis(silyl)scandium", "spins": {"Sc(SiH3)2": "doublet", "Sc(SiH3)2⁺": "triplet", "Sc(SiH3)2⁻": "singlet"}, "in_ωB97M-V_eV": {"adiabatic ionisation energy, to Sc(SiH3)2⁺ (rearranged)": 6.13, "adiabatic electron affinity": 1.45}, "notes": ["Sc(SiH3)2⁺ has 2 new Sc–H contacts at a bonding distance (1.99 Å) and 1 new Si–Si contact at a bonding distance (2.32 Å).", "In the search's def2-SVP, the lowest form with the neutral's bonds is a singlet 0.8 eV higher, which may not be a minimum."]}, {"species": "SiH3", "name": "silyl radical", "spins": {"SiH3": "doublet", "SiH3⁺": "singlet", "SiH3⁻": "singlet"}, "in_ωB97M-V_eV": {"adiabatic ionisation energy": 7.97, "adiabatic electron affinity": 1.45}}], "thresholds": [{"bond dissociation energy at 0 K": "Sc(SiH3)3 → Sc(SiH3)2 + SiH3", "eV": {"ωB97M-V": 2.14, "PBE0-D3(BJ)": 2.2, "r²SCAN-D4": 2.18, "B2GP-PLYP-D3(BJ)": 2.3, "CCSD(T)": 2.41}, "agreement": "They agree on its sign, and span 0.27 eV (13% of ωB97M-V's).", "of_which_eV": {"zero-point": -0.07, "spin–orbit": 0.0}}, {"dissociative ionisation": "e⁻ + Sc(SiH3)3 → Sc(SiH3)2⁺ (rearranged) + SiH3 + 2 e⁻", "eV": {"ωB97M-V": 8.27, "PBE0-D3(BJ)": 8.13, "r²SCAN-D4": 7.95, "B2GP-PLYP-D3(BJ)": 8.48, "CCSD(T)": 8.8}, "agreement": "They agree on its sign, and span 0.85 eV (10% of ωB97M-V's).", "of_which_eV": {"zero-point": 0.04, "spin–orbit": 0.0}, "dissociation_energy_of_Sc(SiH3)3⁺_into_these_in_ωB97M-V_eV": 2.13}, {"dissociative ionisation": "e⁻ + Sc(SiH3)3 → Sc(SiH3)2 + SiH3⁺ + 2 e⁻", "eV": {"ωB97M-V": 10.12, "PBE0-D3(BJ)": 10.43, "r²SCAN-D4": 10.52, "B2GP-PLYP-D3(BJ)": 10.32, "CCSD(T)": 10.5}, "agreement": "They agree on its sign, and span 0.40 eV (4% of ωB97M-V's).", "of_which_eV": {"zero-point": -0.04, "spin–orbit": 0.0}, "dissociation_energy_of_Sc(SiH3)3⁺_into_these_in_ωB97M-V_eV": 3.98}, {"dissociative attachment": "e⁻ + Sc(SiH3)3 → Sc(SiH3)2⁻ + SiH3", "eV": {"ωB97M-V": 0.69, "PBE0-D3(BJ)": 0.8, "r²SCAN-D4": 0.71, "B2GP-PLYP-D3(BJ)": 0.91, "CCSD(T)": 0.87}, "agreement": "They agree on its sign, and span 0.22 eV (32% of ωB97M-V's).", "of_which_eV": {"zero-point": -0.12, "spin–orbit": 0.0}, "dissociation_energy_of_Sc(SiH3)3⁻_into_these_in_ωB97M-V_eV": 2.96}, {"dissociative attachment": "e⁻ + Sc(SiH3)3 → Sc(SiH3)2 + SiH3⁻", "eV": {"ωB97M-V": 0.7, "PBE0-D3(BJ)": 0.89, "r²SCAN-D4": 0.91, "B2GP-PLYP-D3(BJ)": 1.06, "CCSD(T)": 1.04}, "agreement": "They agree on its sign, and span 0.36 eV (51% of ωB97M-V's).", "of_which_eV": {"zero-point": -0.12, "spin–orbit": 0.0}, "dissociation_energy_of_Sc(SiH3)3⁻_into_these_in_ωB97M-V_eV": 2.96}, {"ion pair": "e⁻ + Sc(SiH3)3 → Sc(SiH3)2⁺ (rearranged) + SiH3⁻ + e⁻", "eV": {"ωB97M-V": 6.82, "PBE0-D3(BJ)": 6.82, "r²SCAN-D4": 6.68, "B2GP-PLYP-D3(BJ)": 7.24, "CCSD(T)": 7.43}, "agreement": "They agree on its sign, and span 0.75 eV (11% of ωB97M-V's).", "of_which_eV": {"zero-point": -0.01, "spin–orbit": 0.0}}]}], "notes": ["In ωB97M-V the lowest dissociative ionisation here is e⁻ + Sc(SiH3)3 → Sc(SiH3)2⁺ (rearranged) + SiH3 + 2 e⁻, at 8.27 eV. It's the lowest in the other methods too.", "Of the thresholds given, the lowest whose ion keeps its own bonds is e⁻ + Sc(SiH3)3 → Sc(SiH3)2 + SiH3⁺ + 2 e⁻, at 10.12 eV.", "In ωB97M-V the lowest dissociative attachment here is e⁻ + Sc(SiH3)3 → Sc(SiH3)2⁻ + SiH3, at 0.69 eV. It's the lowest in the other methods too."]}, "structures": [{"species": "Sc(SiH3)3", "spin": "singlet", "in_ωB97X-D3(BJ)": {"parts": [{"part": "Sc", "count": 1, "Hirshfeld_charge_e": 0.59}, {"part": "SiH3", "count": 3, "distances_Å": {"Sc–Si": 2.697}, "Hirshfeld_charge_e": -0.2}], "angles_degrees": {"Si–Sc–Si": [119, 120, 121]}, "zero_point_energy_eV": 1.913, "atoms_Å": "Sc 0.000 0.000 0.000; Si -1.550 -1.538 -1.583; H -0.812 -2.664 -2.235; H -2.182 -0.756 -2.693; H -2.685 -2.163 -0.833; Si -1.033 2.251 1.068; H -0.736 3.458 0.230; H -0.497 2.561 2.430; H -2.523 2.206 1.202; Si 2.550 -0.727 0.495; H 3.367 -0.816 -0.757; H 2.641 -2.079 1.132; H 3.283 0.210 1.403"}}, {"species": "Sc(SiH3)3⁺", "spin": "doublet", "⟨S²⟩_in_ωB97M-V": 0.75, "starts_relaxed": {"by the learned potential": 16, "by DFT": 3}, "in_ωB97X-D3(BJ)": {"parts": [{"part": "Sc", "count": 1, "Hirshfeld_charge_e": 0.7, "Hirshfeld_spin": 0.83}, {"part": "SiH3", "count": 1, "distances_Å": {"Sc–Si": 2.949}, "Hirshfeld_charge_e": 0.2, "Hirshfeld_spin": 0.08}, {"part": "SiH3", "count": 1, "distances_Å": {"Sc–Si": 2.896}, "Hirshfeld_charge_e": 0.2, "Hirshfeld_spin": 0.09}, {"part": "SiH3", "count": 1, "distances_Å": {"Sc–Si": 2.677}, "Hirshfeld_charge_e": -0.11, "Hirshfeld_spin": 0.0}], "angles_degrees": {"Si–Sc–Si": [47, 80, 85]}, "zero_point_energy_eV": 2.058, "atoms_Å": "Sc 0.000 0.000 0.000; Si -2.398 -1.523 0.788; H -1.420 -1.441 -0.406; H -3.710 -1.426 0.113; H -2.120 -2.827 1.413; Si -1.945 0.340 2.118; H -1.013 1.249 1.276; H -1.204 0.041 3.357; H -3.118 1.220 2.300; Si 1.211 -1.367 1.957; H 2.417 -2.108 1.488; H 0.273 -2.369 2.546; H 1.626 -0.454 3.061"}}, {"species": "Sc(SiH3)3⁻", "spin": "doublet", "⟨S²⟩_in_ωB97M-V": 0.75, "starts_relaxed": {"by the learned potential": 16, "by DFT": 3}, "in_ωB97X-D3(BJ)": {"parts": [{"part": "Sc", "count": 1, "Hirshfeld_charge_e": 0.21, "Hirshfeld_spin": 0.94}, {"part": "SiH3", "count": 3, "distances_Å": {"Sc–Si": 2.817}, "Hirshfeld_charge_e": -0.4, "Hirshfeld_spin": 0.02}], "angles_degrees": {"Si–Sc–Si": [118, 120, 122]}, "zero_point_energy_eV": 1.866, "atoms_Å": "Sc 0.000 0.000 0.000; Si -1.621 -1.589 -1.667; H -0.954 -2.729 -2.405; H -2.321 -0.870 -2.800; H -2.783 -2.302 -1.011; Si -1.109 2.347 1.101; H -0.916 3.625 0.313; H -0.628 2.772 2.470; H -2.609 2.346 1.297; Si 2.662 -0.781 0.513; H 3.524 -1.058 -0.700; H 2.848 -2.058 1.302; H 3.539 0.176 1.288"}}], "notes_on_the_results": {"doubts": ["ωB97M-V is 0.61 eV from CCSD(T) for e⁻ + Sc(SiH3)3 → Sc(SiH3)2⁺ (rearranged) + SiH3⁻ + e⁻ (and over 0.35 eV for 2 more thresholds), so the main value is unsure.", "In PBE0-D3(BJ) and r²SCAN-D4, Sc(SiH3)2 slid away from the electronic state that it started in.", "The methods disagree on the spin of Sc(SiH3)2⁻: the triplet is lower in PBE0-D3(BJ) and r²SCAN-D4, by up to 0.08 eV. The relaxed Sc(SiH3)2⁻ is taken as the singlet in every method.", "In ωB97M-V, Sc(SiH3)2⁻ is a mixture of spins (⟨S²⟩ is 0.36, against 0.00 for a pure singlet), and no energy is corrected for that."]}, "run_times": ["ωB97X-D3(BJ) relaxations of a neutral species, with its vibrations, and its single points in four functionals and with spin–orbit coupling, and its ions at that structure, its Hartree–Fock orbitals and its dipole in small fields, in PySCF, 3 runs (4 to 13 atoms): 38 to 1,504 s each on 4 vCPUs (AMD EPYC, Intel Xeon).", "CCSD(T) in a quadruple-zeta basis, in PySCF, 9 runs (9 to 13 atoms): 199 to 1,648 s each on 8 vCPUs (AMD EPYC, Intel Xeon).", "search over the ions' shapes, conformers and spins, with the learned potential OrbMol-v2, 3 runs (4 to 13 atoms): 14 to 53 s each on 4 vCPUs (AMD EPYC).", "ωB97X-D3(BJ) relaxations of a cation, with its vibrations, and its single points in four functionals and with spin–orbit coupling, in PySCF, 3 runs (4 to 13 atoms): 35 to 1,283 s each on 4 vCPUs (AMD EPYC).", "ωB97X-D3(BJ) relaxations of an anion, with its vibrations, and its single points in four functionals and with spin–orbit coupling, in PySCF, 3 runs (4 to 13 atoms): 55 to 1,001 s each on 4 vCPUs (AMD EPYC).", "CCSD(T) in a quadruple-zeta basis, in PySCF, 3 runs (4 atoms): 8 to 25 s each on 4 vCPUs (AMD EPYC)."]}